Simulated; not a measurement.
{"reaction": "Zn(NMe2)2 + HF → ZnF(NMe2) + HNMe2", "what": "Exchange of NMe2 in bis(dimethylamido)zinc with HF, in the gas", "ligands": {"NMe2": "dimethylamido"}, "about": "Each species is calculated as one uncharged molecule in vacuum, in its lowest form found, whatever its form in a real solid, liquid or vapour. Molecules are chosen to fill series, and some have never been made.", "series": ["Exchange of X in ZnX2 with HF, in the gas", "Exchange of NMe2 in Zn(NMe2)2 with a co-reactant, in the gas"], "method": {"program": "The DFT code, in Gaussian basis sets, with all electrons and scalar relativity (X2C).", "structures": "Shapes, conformers and spins were searched with the learned potential OrbMol-v2. The lowest few of each spin were then relaxed in PBE0-D3(BJ), which also gave the harmonic vibrations. That used x2c-TZVPPall on C and H, and the energies' basis on other atoms.", "energies": "Single points on those structures, each with a search for lower electronic states, in x2c-TZVPPall (quadruple zeta from K on) with added diffuse functions, and with no counterpoise correction. Open shells are unrestricted, and so is a singlet where that lowers it. Each species has the spin that is lowest in ωB97M-V, which is the main method. ωB97M(2) is a double hybrid.", "CCSD(T)": "On restricted Hartree–Fock orbitals, in x2c-TZVPPall, plus MP2's change on going to x2c-QZVPPall with added diffuse functions. Hf to Hg instead have cc-pwCVTZ-PP and cc-pwCVQZ-PP, with core potentials. The valence is correlated, with any shells just under it, and the rest is frozen. It isn't extrapolated to a complete basis.", "thermal_terms": "An ideal gas at 1 bar, of rigid rotors with PBE0-D3(BJ)'s unscaled harmonic vibrations. The entropy of modes under about 100 cm⁻¹ is damped by Grimme's formula. Only one conformer counts, so entropies and free energies of floppy molecules are rough. All the methods share these terms, and the spin–orbit shift.", "charges_and_bond_orders": "Intrinsic charges and spin populations come from the DFT code's own form of intrinsic atomic orbitals, and bond orders are Wiberg–Mayer indices in similar orbitals.", "spin_orbit_coupling": "Only degenerate radicals' first-order lowering is counted, from their PBE0 orbitals, or for a free atom from the DFT code's built-in PBE atom."}, "check_against_measurements": "This reaction counts as unchecked, as the check had too few cases like it. On 30 measured exchange enthalpies (nearly all the mean, per ligand, of replacing all of a centre's halides, methyls or hydrides with HF or water), ωB97M-V is off by a mean of 5 kJ/mol (11%), and passes the marks that were set beforehand.", "check_of_the_search": "Of 139 random reactions that were searched again, with 2.5 times the effort and other random starts, 0 of 263 species and 2 of 32 saddles came out over 4 kJ/mol lower. The largest fall in a barrier was 41 kJ/mol (13%). The reaction enthalpies moved by a mean of 0.1 kJ/mol (0.04%). That leaves out 1 whose repeat hadn't ended.", "products_less_reactants": {"enthalpy_at_298_K_kJ_per_mol": {"ωB97M-V": -59.6, "PBE0-D3(BJ)": -55.8, "r²SCAN-D4": -59.2, "ωB97M(2)": -54.6, "CCSD(T)": -45.6}, "agreement": "The 5 values agree on its sign. They span 14 kJ/mol, or 23% of ωB97M-V's.", "its_parts_kJ_per_mol": {"ωB97M-V electronic energy": -65.0, "spin–orbit shift": 0.0, "PBE0-D3(BJ) zero-point energy": 10.4, "heating to 298 K": -5.0}, "PBE0-D3(BJ)_entropy_at_298_K_J_per_mol_K": 35, "ωB97M-V_Gibbs_energy_at_1_bar_kJ_per_mol": {"298 K": -70, "500 K": -79, "700 K": -88}, "D3(BJ)_dispersion's_part_of_PBE0's_value_kJ_per_mol": 5.4}, "barrier": {"path": "One step, in the reactant's spin, in which one molecule of the co-reactant binds to the centre, and passes a hydrogen to the leaving ligand's donor atom. No other mechanism was searched, and one may be faster. Any complex of the two reactants isn't calculated here. Where a Lewis acid meets a base such as NH3 or H2O, the barrier from their complex can be higher by 100 kJ/mol or more.", "no_result": "In 48 tries the learned potential OrbMol-v2 found no saddle point that joins these reactants and products. That doesn't show that there is none."}, "species": [{"species": "Zn(NMe2)2", "name": "bis(dimethylamido)zinc", "formula": "C4H12N2Zn", "spin": "singlet", "starts_relaxed": {"by the learned potential": 32, "by DFT, until clearly higher": 1}, "in_PBE0-D3(BJ)": {"bonds_to_the_centre": [{"ligand": "NMe2", "count": 2, "distances_Å": {"Zn–N": 1.789}, "bond_order": 0.53, "relaxed_force_constant_N_per_m": 369, "ligand's_intrinsic_charge_e": -0.67}], "angles_degrees": {"N–Zn–N": [180]}, "centre's_charge_e": {"intrinsic": 1.35, "Bader": 1.06}, "dipole_moment_D": 0.02, "highest_filled_level_eV": -5.71, "orbital_gap_eV": 5.3, "zero_point_energy_kJ_per_mol": 426.5, "entropy_at_298_K_J_per_mol_K": 416, "strongest_harmonic_infrared_bands_[cm⁻¹,km/mol]": [[1024, 211], [1242, 122], [2952, 576], [2974, 270], [3097, 111]], "atoms_Å": "Zn 0.000 0.000 0.000; C -0.659 -0.551 -2.719; N 0.353 -0.356 -1.717; C 1.683 -0.451 -2.254; H -1.662 -0.479 -2.292; H -0.576 -1.540 -3.196; H -0.591 0.198 -3.524; H 1.865 0.302 -3.037; H 1.869 -1.436 -2.711; H 2.437 -0.305 -1.479; C -0.507 -0.682 2.718; N -0.347 0.342 1.721; C -0.506 1.664 2.261; H 0.228 -0.580 3.531; H -0.382 -1.678 2.289; H -1.505 -0.648 3.184; H -1.504 1.808 2.706; H 0.229 1.873 3.054; H -0.380 2.427 1.491"}}, {"species": "HF", "name": "hydrogen fluoride", "formula": "HF", "smiles": "F", "spin": "singlet"}, {"species": "ZnF(NMe2)", "name": "(dimethylamido)fluorozinc", "formula": "C2H6FNZn", "spin": "singlet", "starts_relaxed": {"by the learned potential": 24, "by DFT, until clearly higher": 1}, "in_PBE0-D3(BJ)": {"bonds_to_the_centre": [{"ligand": "F", "count": 1, "distances_Å": {"Zn–F": 1.731}, "bond_order": 0.36, "relaxed_force_constant_N_per_m": 405, "ligand's_intrinsic_charge_e": -0.79}, {"ligand": "NMe2", "count": 1, "distances_Å": {"Zn–N": 1.785}, "bond_order": 0.58, "relaxed_force_constant_N_per_m": 320, "ligand's_intrinsic_charge_e": -0.63}], "angles_degrees": {"F–Zn–N": [177]}, "centre's_charge_e": {"intrinsic": 1.42, "Bader": 1.2}, "dipole_moment_D": 2.47, "highest_filled_level_eV": -6.17, "orbital_gap_eV": 5.18, "zero_point_energy_kJ_per_mol": 218.7, "entropy_at_298_K_J_per_mol_K": 353, "strongest_harmonic_infrared_bands_[cm⁻¹,km/mol]": [[714, 87], [1016, 78], [1236, 67], [2961, 213], [2998, 105]], "atoms_Å": "Zn 0.000 0.000 0.000; F -0.980 1.406 -0.247; C 2.065 -1.495 1.224; N 0.937 -1.484 0.327; C 0.933 -2.610 -0.570; H 2.067 -2.413 1.829; H 3.031 -1.454 0.697; H 2.032 -0.653 1.918; H 0.910 -3.552 -0.004; H 0.054 -2.602 -1.217; H 1.823 -2.645 -1.218"}}, {"species": "HNMe2", "name": "dimethylamine", "formula": "C2H7N", "smiles": "CNC", "spin": "singlet"}], "run_times": ["search over shapes, conformers and spins, with the learned potential OrbMol-v2, 4 runs (2 to 19 atoms): 10 to 106 s each on 4 vCPUs (AMD EPYC, Intel Xeon).", "PBE0-D3(BJ) relaxations and vibrations, in the DFT code (19 atoms): 145 s on 8 vCPUs (AMD EPYC).", "single points in four functionals, with PBE0's charges and bond orders, in the DFT code (19 atoms): 110 s on 8 vCPUs (AMD EPYC).", "PBE0-D3(BJ) relaxations and vibrations, in the DFT code, 3 runs (2 to 11 atoms): 4 to 104 s each on 4 vCPUs (AMD EPYC).", "single points in four functionals, with PBE0's charges and bond orders, in the DFT code, 3 runs (2 to 11 atoms): 9 to 81 s each on 4 vCPUs (AMD EPYC).", "CCSD(T) in a triple-zeta basis, and MP2 in a quadruple-zeta one, in the DFT code, 2 runs (11 to 19 atoms): 61 to 446 s each on 16 vCPUs (AMD EPYC).", "CCSD(T) in a triple-zeta basis, and MP2 in a quadruple-zeta one, in the DFT code (2 atoms): 3 s on 4 vCPUs (AMD EPYC).", "CCSD(T) in a triple-zeta basis, and MP2 in a quadruple-zeta one, in the DFT code (10 atoms): 11 s on 8 vCPUs (AMD EPYC).", "search for the saddle point, with the learned potential OrbMol-v2 (21 atoms): 696 s on 4 vCPUs (AMD EPYC)."]}